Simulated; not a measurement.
{"fragment": "cyclo[CCHCHCHCH]", "formula": "C5H4", "covered_by": "N*, 4 in the cell, or 3.9 a nm²", "face": "Ir(111)", "about": "Part of a network of reactions for the thermal atomic layer deposition of Ir on itself. The slab was cut from the crystal at rev-vdW-DF2's lattice (a = 3.859 Å), and is 11.1 Å thick, with its lowest 67% of atoms held. In rev-vdW-DF2's tests of this slab with Cl, CO and an adatom, a finer k-mesh than the energies' moved an energy of adsorption by up to 0.02 eV (1.0%), a wider cell (where the site was the same) by 0.05 eV (2.3%), and more held layers by 0.06 eV (2.9%), where the percentages are of those energies' mean size.", "method": "Plane-wave PAW DFT in our DFT code. rev-vdW-DF2 made the structures and vibrations, from starts that learned potentials proposed, and r²SCAN+rVV10, optB88-vdW and RPBE are single points on those structures. optB88-vdW is close kin to rev-vdW-DF2, so their agreement shows little. RPBE has no dispersion, so it binds large fragments too weakly, to the slab and to each other. A star marks what is adsorbed. Energies are electronic, with no zero-point energy unless they say so. PET-MAD ran with D3 dispersion. The slab is Ir96, with its lowest 64 atoms held, in a cell of 1.03 nm² by 27.5 Å, with a dipole correction. Its k-mesh is 2×2 shifted for structures and 3×3 shifted for energies, which are extrapolated from a Gaussian smearing of 0.2 eV. Each energy had a search for lower electronic states. rev-vdW-DF2's also tested for a magnet, and the other methods have spin only where it found one. In a bond or a structure the slab's atoms are marked (s) and the layer's (l), and z is from the slab's highest atom under the layer alone. Atoms count as bonded within 1.22 times the sum of their covalent radii plus 0.1 Å, and hollows of different stacking aren't told apart. Wavenumbers are with the slab held still, so by the reduced mass the stretch of a bond to one of its atoms is too low, by up to about half where that atom is much the lighter. The layer is held still too, so the stretch of a heavy atom's bond to one of its light atoms can be several times too low. The layer's copies are spectators, and whatever the equation names is added to them. Every structure has that same count, which stay whole on the slab but are arranged anew, and its energy is taken against the layer alone, as its own search arranged it, which needn't be the lowest way. What is added can squeeze the spectators into the rest of a small cell, which can cost more than on a wide face at this coverage. Only a metal atom that is added, bare or in a complex, may bond to spectators, and not if one of its ligands is their like. Any other bond to one counts as another species, and so as another step. Whether such a layer would form, or last at a process's temperature, isn't tested here.", "the_layer_alone_in_rev-vdW-DF2": {"copies_by_their_bonds": {"N to 3 Ir": 4}}, "known_errors": ["Against 9 binding energies of H, O and small molecules on Ru, Rh and Ir, derived from measurements, the mean absolute error was 0.33 eV (29% of the mean size) in rev-vdW-DF2, 0.49 (43%) in r²SCAN+rVV10, 0.33 (29%) in optB88-vdW and 0.29 (25%) in RPBE. In rev-vdW-DF2, all of them were too strong. RPBE's error is mostly that of NH₃ and two alkanes, which it binds too weakly or not at all. In rev-vdW-DF2, 7 differences between them of over 0.2 eV (0.61 on average) were 25% off, and 100% had the right sign. So rev-vdW-DF2 missed our pass mark (0.2 eV and 25%, with differences under 50% off and 85% right in sign). Trends between faces are barely tested. No measured case had a halogen, a precursor or a large ligand, or was on Mo or a compound.", "That check is of clean faces. Among spectators only two values were checked, water's binding among O on Ru and CO's barrier to burning among O on Rh (with 0.44 of a layer, against the measured 0.5), and the mean absolute error was 0.18 eV (20% of the mean size) in rev-vdW-DF2, 0.33 (37%) in r²SCAN+rVV10, 0.18 (21%) in optB88-vdW and 0.27 (30%) in RPBE. These are too few for a pass.", "A lower arrangement may exist. A fragment that is no step's reactant has seldom had such a start.", "Of 161 random states and tops on covered faces, a search twice as long from another seed found one lower by over 0.1 eV for 29 (18%), by 1.12 eV at most, and only a higher one for 25. It found one for 1 of the 2 that had none.", "In 14 random cases with no spin in the narrower cells, VASP's r²SCAN+rVV10 gave the saddles' heights over their two ends within 0.008 eV of this program's on average (1.0% of their mean size), and 0.04 eV at worst."], "search": "The learned potential PET-MAD relaxed 72 starts, and then 32 changes to the lowest. Some were set aside, as it bonded to a spectator (11 starts). Another learned potential relaxed the lowest again. DFT relaxed 3 of the proposed structures.", "reaction": "5 CH4(g) → cyclo[CCHCHCHCH]* + 8 H2(g)", "its_energy_eV": {"covered": {"rev-vdW-DF2": 5.17, "r²SCAN+rVV10": 5.66, "optB88-vdW": 5.23, "RPBE": 6.96, "range": "1.79 eV, 31% of their mean size (0.49 eV without RPBE)", "signs": "agree"}, "clean": {"rev-vdW-DF2": 4.77, "r²SCAN+rVV10": 5.23, "optB88-vdW": 4.94, "RPBE": 6.67}}, "rise_from_the_clean_face_eV": {"rev-vdW-DF2": 0.4, "r²SCAN+rVV10": 0.43, "optB88-vdW": 0.29, "RPBE": 0.28, "range": "0.15 eV, 43% of their mean size (0.14 eV without RPBE)", "signs": "agree"}, "in_rev-vdW-DF2": {"bonded": "C to 3 Ir; C to 1 Ir (×2)", "bonded_on_the_clean_face": "C to 2 Ir; C to 1 Ir (×4)", "bonds_to_the_slab_Å": {"C1–Ir(s)": [2.01, 2.46, 2.47], "C2–Ir(s)": [2.19], "C8–Ir(s)": [2.22]}, "own_bonds_Å": {"C1–C2": 1.47, "C2–H3": 1.09, "C2–C4": 1.46, "C4–H5": 1.09, "C4–C6": 1.37, "C6–H7": 1.09, "C1–C8": 1.47, "C6–C8": 1.46, "C8–H9": 1.09}, "bader_charge_e": -0.17, "bader_charges_e": {"C1": -0.19, "C2": -0.11, "H3": 0.09, "C4": -0.03, "H5": 0.06, "C6": -0.02, "H7": 0.06, "C8": -0.11, "H9": 0.08}, "work_function_eV": {"the_layer_alone": 5.93, "with_it": 5.24}, "wavenumbers_cm-1": "106 137 203 235 253 378 581 591 745 788 794 802 827 906 997 1002 1036 1085 1109 1245 1259 1334 1479 3064 3069 3116 3136", "to_the_nearest_spectators_Å": ["H3–N(l) 2.44", "C6–N(l) 3.19", "H9–N(l) 3.24"], "structure_Å": "C1 0.00 0.00 1.64; C2 1.16 0.77 2.12; H3 2.11 0.28 2.37; C4 0.64 1.85 2.95; H5 1.27 2.57 3.48; C6 -0.72 1.80 2.97; H7 -1.39 2.49 3.50; C8 -1.19 0.69 2.15; H9 -2.11 0.15 2.39; Ir(s) 0.03 -1.20 0.03; Ir(s) -1.42 1.13 -0.02; Ir(s) 1.36 1.21 -0.03; N(l) 4.07 -0.41 1.09; N(l) -1.28 4.35 1.13; N(l) -2.74 -2.75 1.10"}, "run_times": ["a search for a fragment's layers with the learned potential PET-MAD (116 atoms): 1,474 s on 16 vCPUs (AMD EPYC).", "anneals by molecular dynamics, and relaxations with a learned potential, and not DFT (100 atoms): 90 s on one shared H100.", "relaxations with a learned potential, and not DFT, 2 runs (100 to 109 atoms): 1 s each on one shared H100.", "rev-vdW-DF2 relaxation of a slab in our DFT code, 7 runs (100 to 109 atoms): 60 to 382 s each on 16 vCPUs (AMD EPYC, Intel Xeon).", "rev-vdW-DF2 single point on a slab in our DFT code, with a search for lower electronic states, 3 runs (100 to 109 atoms): 98 to 660 s each on 16 vCPUs (AMD EPYC, Intel Xeon).", "a search for a fragment's poses with the learned potential PET-MAD (105 atoms): 1,195 s on 16 vCPUs (AMD EPYC).", "a search for a fragment's poses among spectators with the learned potential PET-MAD (109 atoms): 275 s on 16 vCPUs (Intel Xeon).", "r²SCAN+rVV10 single point on a slab in our DFT code, with a search for lower electronic states, 2 runs (100 to 109 atoms): 194 to 299 s each on 16 vCPUs (AMD EPYC).", "optB88-vdW single point on a slab in our DFT code, with a search for lower electronic states, 2 runs (100 to 109 atoms): 56 to 77 s each on 16 vCPUs (AMD EPYC).", "RPBE single point on a slab in our DFT code, with a search for lower electronic states, 2 runs (100 to 109 atoms): 61 to 74 s each on 16 vCPUs (AMD EPYC).", "rev-vdW-DF2 force constants of an adsorbate by finite differences in our DFT code, 2 runs (109 atoms): 997 to 2,899 s each on 16 vCPUs (AMD EPYC, Intel Xeon)."]}